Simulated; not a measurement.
{"formula": "Sc3In3TiS8", "space_group": "R-3m", "property": "optical response and colour of a metal", "method": {"name": "r²SCAN", "program": "dft", "known_error": "In our tests on 21 metals, its reflectance near 633 nm missed the measured one by 4 percentage points in the median, but by 19 to 28 in copper, TiN and AuAl₂, and in an earlier test by 38 in VN."}, "notes": ["The spectrum is that of independent particles, without local fields or spin–orbit coupling. The free electrons' damping isn't calculated, but taken as 0.1 eV. The transitions between bands are smeared by 0.1 eV, and their lifetimes, which would smooth peaks and dips, are left out.", "A reflectance is a flat surface's at normal incidence, and the colour is that of its mirror reflection in daylight. They and ε are means over polarisations. The film is free-standing and has that mean ε, and the sunlight is AM1.5G. The sphere is far smaller than the wavelength, and a value for a range is a mean over photon energy. The dip is the lowest clear local minimum from 390 to 750 nm, and its place is only rough."], "caution": "Some of these results are doubtful; see the notes after them.", "values": {"unscreened_plasma_energy_of_free_electrons_eV": null, "polarisation_of_plasmon_and_onset": "none, as they are those of the mean ε", "lowest_plasmon_eV": null, "interband_onset_eV": 0.76, "reflectance_percent": {"450 nm": 33, "550 nm": 29, "633 nm": 33, "650 nm": 33}, "permittivity_at_633_nm": {"ε1": 8.6, "ε2": 6.7}, "dip_in_reflectance": {"wavelength_nm": 550, "reflectance_percent": 29}, "interband_ε2": {"0.5 eV": 0.54, "0.75 eV": 0.94, "1 eV": 2.6, "1.25 eV": 4.1, "1.5 eV": 6.4, "2 eV": 6.4, "3 eV": 9.1, "5 eV": 11}, "colour_CIELAB": {"L*": 62, "a*": 5, "b*": -4, "C*": 6}, "sunlight_absorbed_by_an_opaque_piece_percent": 67, "daylight_through_a_10_nm_film_percent": 55, "width_of_hyperbolic_range_eV": 0.0, "absorption_of_a_small_sphere_in_water_um2_per_um3": {"400 to 700 nm": 7.9, "700 to 1350 nm": 2.4}, "mean_interband_ε2_from_800_to_2500_nm": 2.9}, "structure": {"cell": {"a": 7.357, "c": 22.138}, "sites": [["Sc", "9d", 0.5, 0, 0.5], ["In", "9e", 0.5, 0, 0], ["Ti", "3b", 0, 0, 0.5], ["S", "6c", 0, 0, 0.2313], ["S", "18h", 0.1592, 0.8408, 0.5638]], "relaxed_in": "r²SCAN", "starting_structure": "a calculated one from the Alexandria database"}, "ground_state": {"method": "r²SCAN", "program": "dft", "energy_above_hull_meV_per_atom": 56, "magnetic_order": "none"}, "notes_on_the_results": {"notes": ["In this method it is a semimetal, whose few free carriers depend on how the Fermi level is smeared. Their plasma energy comes out about 0.3 eV (0.2 across c and 0.4 along c), which is too rough to count as a value, and the plasmon gets none either.", "Up to 8 eV, the mean ε₂ of the transitions between bands has local peaks of 7.2 at 1.7 eV and 12 at 4.6 eV. It first reaches 1 at 0.76 eV.", "At 633 nm, depending on the polarisation, it reflects 30% across c and 38% along c, a contrast of 8 points.", "Between 0.5 and 5 eV, a small sphere of it in water absorbs with its most prominent peak at 2.12 eV, where its cross-section for each volume is 8.4 μm² per μm³ and ε is 3.4 + 7.5i for the polarisation that absorbs most. By 5 eV that cross-section has risen further, to 44. The sphere's plasmon needs ε₁ near −3.5 and a small ε₂.", "From 4.87 eV to 5.23 eV, ε₁ is negative for one polarisation and positive for another. But to count as hyperbolic it has to be larger in size than ε₂ in both, and no such range is 0.05 eV wide. Within that stretch it comes nearest at 5.06 eV, where ε is 1.2 + 9.3i across c and −1.7 + 13i along c.", "The remaining notes are on the crystal's structure and ground state.", "The ground state's bands, in r²SCAN, touch or overlap only slightly, and that functional can close a real gap."]}, "run_times": {"this_property": ["r²SCAN single point with independent-particle optics (15 atoms, 200 k-points, 117 empty bands): 55 min on 16 vCPUs (AMD EPYC)."]}}